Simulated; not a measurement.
{"material": "amorphous Hf₀.₇Ta₀.₃O₂.₁₅ on 4H-SiC", "family": "amorphous insulators on GaN and silicon carbide", "design": {"channel": "4H-SiC", "host": "Hf", "guest": "Ta", "share": 0.3, "nitrogen": 0}, "what": "one cell of amorphous Hf₀.₇Ta₀.₃O₂.₁₅", "formula": "Hf23Ta10O71", "method": "Quenched from the melt with the learned potential PET-MAD, which also gave the vibrations, and relaxed with its cell in r²SCAN (our DFT code). The gap with vibrations is from one snapshot, so its difference from the gap at rest is noisy. A gap is at Γ. It passes over one filled level for every 20 anions, and up to as many empty ones that are spread over fewer than ten atoms. The optical permittivity is from r²SCAN in VASP.", "check_against_measurements": {"summary": "Barriers for holes were compared with 18 photoemission values from three groups, mostly of simple oxides on GaN. A change of insulator within one group's values was 0.63 eV off, against 1.03 eV for predicting no change, but among the metal oxides alone it was hardly better than predicting no change. Barriers for electrons failed the same check (1.6 eV off, no better than no change), and oxynitrides, the interface's own dipole and the other properties are unchecked.", "properties": {"barrier for holes": {"bar": "missed, with an error in a change of 0.63 eV, where 0.5 was allowed and predicting no change gives 1.03", "least_change_taken_as_resolved": "0.65 eV"}}, "failed": {"barrier for electrons": "an error in a change of 1.63 eV, against a bar of 0.50 and 1.60 for predicting no change"}}, "known_limit": "Against 12 measured cases on GaN and SiC, ten of this method's conduction edges were within about 0.8 eV, as often high as low. MgO's was about 3 eV too low, and that of an oxide of Al and Ti 1.5 eV too high. So a change in the barrier for electrons between insulators was no better than predicting none.", "caveats": ["By our own rule, a cell is partly crystallised if its cations' strongest Bragg peak is over half a perfect crystal's. Glassy ones have 0.15 to 0.4 of it, and some lie between.", "The hybrid's gaps of these glasses can miss those of real films by about 2 eV either way. Silica's is 9.9 eV against a measured 8.9 (Afanas'ev and Stesmans, 2000), and MgO's barriers on GaN are 2.3 eV for holes and 0.1 for electrons, against a measured 1.2 and 2.8 (Supardan and colleagues, 2019)."], "quench_ps": 13.8, "partly_crystallised": false, "density_g_cm3": 8.446, "optical_permittivity_zz": 4.211, "gap_ev": {"r2scan": 4.407, "hse06": 5.514, "dielectric_dependent_pbe0": 6.166, "dielectric_dependent_pbe0_with_vibrations": 5.679}, "cations": {"Hf": {"anions_around": 6.478, "median_bond_angstrom": 2.12}, "Ta": {"anions_around": 5.8, "median_bond_angstrom": 1.954}}, "largest_force_left_ev_angstrom": 0.041, "structure_from_learned_potential": {"lattice_angstrom": [[11.206, 0.0, 0.0], [0.0, 11.206, 0.0], [0.0, 0.0, 11.206]], "sites_fractional": [["O", 0.7983, 0.7379, 0.9449], ["Hf", 0.77, 0.164, 0.1924], ["Hf", 0.5496, 0.3131, 0.0437], ["Hf", 0.7151, 0.383, 0.5525], ["O", 0.2085, 0.2535, 0.7931], ["O", 0.8391, 0.7904, 0.2374], ["O", 0.1707, 0.7359, 0.6285], ["Hf", 0.7323, 0.8517, 0.0854], ["Hf", 0.259, 0.3005, 0.9793], ["Ta", 0.2809, 0.7658, 0.2997], ["O", 0.4263, 0.3765, 0.7549], ["O", 0.4738, 0.4805, 0.2788], ["Hf", 0.8713, 0.0613, 0.582], ["Ta", 0.3316, 0.7223, 0.5902], ["O", 0.8053, 0.5268, 0.0838], ["O", 0.6937, 0.3377, 0.1485], ["O", 0.1095, 0.8395, 0.3064], ["O", 0.0847, 0.4923, 0.682], ["Hf", 0.5205, 0.2191, 0.7716], ["O", 0.6495, 0.2351, 0.8971], ["Ta", 0.4985, 0.0233, 0.0087], ["Hf", 0.7379, 0.9, 0.3766], ["O", 0.3084, 0.8317, 0.4502], ["O", 0.8449, 0.1851, 0.0191], ["O", 0.2709, 0.354, 0.5559], ["O", 0.6313, 0.6884, 0.1001], ["O", 0.3263, 0.5957, 0.0832], ["O", 0.7405, 0.557, 0.8036], ["O", 0.7844, 0.0577, 0.7511], ["Hf", 0.5453, 0.5167, 0.757], ["O", 0.5596, 0.3407, 0.4835], ["O", 0.579, 0.466, 0.9504], ["Ta", 0.2356, 0.9014, 0.9756], ["O", 0.4477, 0.7152, 0.2724], ["O", 0.3388, 0.0383, 0.0443], ["O", 0.6409, 0.3615, 0.7113], ["O", 0.1929, 0.9954, 0.8369], ["Hf", 0.821, 0.2107, 0.8437], ["O", 0.9749, 0.9375, 0.7233], ["O", 0.6579, 0.9196, 0.9275], ["O", 0.8389, 0.5194, 0.5908], ["O", 0.3639, 0.5883, 0.7072], ["Ta", 0.5664, 0.168, 0.4556], ["O", 0.7636, 0.2106, 0.5523], ["O", 0.1346, 0.1982, 0.0641], ["O", 0.3005, 0.8282, 0.1419], ["Hf", 0.0809, 0.2789, 0.2157], ["O", 0.0421, 0.9679, 0.5101], ["O", 0.4321, 0.8299, 0.6619], ["Hf", 0.7626, 0.6907, 0.5801], ["O", 0.9011, 0.3071, 0.2467], ["O", 0.7092, 0.4883, 0.3691], ["Ta", 0.259, 0.2231, 0.4575], ["O", 0.9418, 0.5252, 0.2905], ["O", 0.8649, 0.0379, 0.3927], ["O", 0.0533, 0.6713, 0.1229], ["O", 0.1327, 0.1491, 0.3512], ["O", 0.609, 0.5725, 0.5883], ["O", 0.7403, 0.9872, 0.2048], ["Hf", 0.309, 0.4754, 0.2235], ["O", 0.8121, 0.8823, 0.5493], ["O", 0.2316, 0.4561, 0.8962], ["O", 0.2264, 0.1188, 0.5878], ["O", 0.6681, 0.7334, 0.4243], ["O", 0.9961, 0.5621, 0.8973], ["Hf", 0.4532, 0.7286, 0.0796], ["Hf", 0.0335, 0.0009, 0.3368], ["Hf", 0.9945, 0.0681, 0.0203], ["Ta", 0.8041, 0.4493, 0.2355], ["O", 0.4109, 0.8487, 0.9407], ["O", 0.6075, 0.0, 0.4297], ["Hf", 0.545, 0.5918, 0.3943], ["O", 0.8866, 0.3628, 0.7824], ["O", 0.2164, 0.3449, 0.3234], ["Hf", 0.1419, 0.5929, 0.9989], ["O", 0.586, 0.1379, 0.0998], ["Hf", 0.0153, 0.8107, 0.594], ["O", 0.9659, 0.1049, 0.1966], ["O", 0.3919, 0.6122, 0.4789], ["O", 0.5462, 0.6743, 0.8789], ["Hf", 0.2548, 0.4379, 0.7156], ["O", 0.5268, 0.1375, 0.6176], ["O", 0.0, 0.1722, 0.6331], ["Hf", 0.8274, 0.8772, 0.815], ["O", 0.1093, 0.9424, 0.0734], ["O", 0.3799, 0.346, 0.109], ["O", 0.0006, 0.1451, 0.8586], ["O", 0.8771, 0.939, 0.9825], ["O", 0.2093, 0.6167, 0.308], ["O", 0.193, 0.7478, 0.9234], ["Ta", 0.1262, 0.1197, 0.7329], ["O", 0.5447, 0.8959, 0.118], ["O", 0.9056, 0.7129, 0.7109], ["O", 0.1516, 0.4193, 0.1137], ["Hf", 0.5377, 0.8489, 0.802], ["Ta", 0.9339, 0.5199, 0.7482], ["Hf", 0.985, 0.6969, 0.2808], ["O", 0.4971, 0.0344, 0.8322], ["O", 0.6788, 0.2045, 0.3338], ["O", 0.4028, 0.1706, 0.3962], ["O", 0.9364, 0.7137, 0.465], ["O", 0.4221, 0.2258, 0.932], ["O", 0.6872, 0.7968, 0.7177], ["Ta", 0.7062, 0.596, 0.9644]]}, "structure_after_r2scan": {"lattice_angstrom": [[11.043, -0.019, 0.063], [-0.019, 11.237, 0.131], [0.063, 0.131, 11.173]], "sites_fractional": [["O", 0.8025, 0.7395, 0.9382], ["Hf", 0.7724, 0.1616, 0.1914], ["Hf", 0.5501, 0.3105, 0.0413], ["Hf", 0.7151, 0.3848, 0.5474], ["O", 0.2114, 0.2474, 0.7892], ["O", 0.8567, 0.8, 0.239], ["O", 0.1667, 0.7405, 0.64], ["Hf", 0.7419, 0.8513, 0.0819], ["Hf", 0.2587, 0.3041, 0.9745], ["Ta", 0.2933, 0.751, 0.3224], ["O", 0.4245, 0.3751, 0.7578], ["O", 0.4638, 0.4803, 0.2907], ["Hf", 0.8802, 0.0689, 0.5678], ["Ta", 0.3281, 0.7308, 0.6003], ["O", 0.8099, 0.5253, 0.0793], ["O", 0.6943, 0.3366, 0.1442], ["O", 0.1186, 0.8227, 0.3242], ["O", 0.0847, 0.4937, 0.6721], ["Hf", 0.5159, 0.2167, 0.7707], ["O", 0.6448, 0.2315, 0.8945], ["Ta", 0.4982, 0.023, 0.0143], ["Hf", 0.7398, 0.9033, 0.3743], ["O", 0.3073, 0.8422, 0.4608], ["O", 0.8429, 0.1771, 0.0119], ["O", 0.2667, 0.3392, 0.5537], ["O", 0.639, 0.6866, 0.0999], ["O", 0.3265, 0.5942, 0.0837], ["O", 0.7363, 0.5675, 0.7947], ["O", 0.7919, 0.0608, 0.7421], ["Hf", 0.5449, 0.5148, 0.7574], ["O", 0.5563, 0.3367, 0.487], ["O", 0.5839, 0.4646, 0.9463], ["Ta", 0.2295, 0.901, 0.0115], ["O", 0.4625, 0.7151, 0.2719], ["O", 0.3397, 0.0341, 0.0657], ["O", 0.6422, 0.3617, 0.7098], ["O", 0.1638, 0.0075, 0.8855], ["Hf", 0.8174, 0.2126, 0.8369], ["O", 0.9922, 0.9495, 0.7138], ["O", 0.6648, 0.9231, 0.9254], ["O", 0.8361, 0.5236, 0.5888], ["O", 0.3646, 0.5842, 0.698], ["Ta", 0.5635, 0.1666, 0.4549], ["O", 0.7736, 0.2182, 0.5437], ["O", 0.1366, 0.1994, 0.0591], ["O", 0.3014, 0.8177, 0.1594], ["Hf", 0.0785, 0.2734, 0.2129], ["O", 0.0407, 0.9714, 0.4904], ["O", 0.4247, 0.8373, 0.6751], ["Hf", 0.7612, 0.6943, 0.5823], ["O", 0.8989, 0.3055, 0.2473], ["O", 0.7037, 0.4867, 0.3658], ["Ta", 0.25, 0.2085, 0.458], ["O", 0.9388, 0.5205, 0.2959], ["O", 0.865, 0.0439, 0.379], ["O", 0.0453, 0.6622, 0.1215], ["O", 0.1346, 0.1355, 0.3399], ["O", 0.6014, 0.5737, 0.5845], ["O", 0.7411, 0.9849, 0.1993], ["Hf", 0.303, 0.4691, 0.2241], ["O", 0.8185, 0.8886, 0.5483], ["O", 0.2264, 0.4576, 0.8879], ["O", 0.2307, 0.102, 0.5941], ["O", 0.6714, 0.7354, 0.424], ["O", 0.9962, 0.5688, 0.8905], ["Hf", 0.456, 0.7264, 0.081], ["Hf", 0.0354, 0.989, 0.3109], ["Hf", 0.0024, 0.0698, 0.0109], ["Ta", 0.8032, 0.4474, 0.2329], ["O", 0.405, 0.8524, 0.9498], ["O", 0.6068, 0.9994, 0.4299], ["Hf", 0.5437, 0.5935, 0.3959], ["O", 0.8857, 0.37, 0.7851], ["O", 0.209, 0.337, 0.3243], ["Hf", 0.1407, 0.593, 0.9973], ["O", 0.5865, 0.1366, 0.1017], ["Hf", 0.0167, 0.818, 0.5801], ["O", 0.9643, 0.1101, 0.1863], ["O", 0.3783, 0.6344, 0.4671], ["O", 0.5435, 0.6778, 0.8863], ["Hf", 0.2518, 0.4302, 0.7077], ["O", 0.5346, 0.1331, 0.6203], ["O", 0.0121, 0.1768, 0.6226], ["Hf", 0.8336, 0.8816, 0.8063], ["O", 0.1027, 0.947, 0.1176], ["O", 0.3801, 0.3488, 0.1059], ["O", 0.9957, 0.1576, 0.8499], ["O", 0.8903, 0.9354, 0.9731], ["O", 0.2053, 0.6079, 0.3106], ["O", 0.1872, 0.758, 0.9396], ["Ta", 0.122, 0.1109, 0.7354], ["O", 0.5506, 0.8917, 0.117], ["O", 0.9077, 0.7229, 0.7074], ["O", 0.1481, 0.4184, 0.1104], ["Hf", 0.5377, 0.8526, 0.8088], ["Ta", 0.9347, 0.5242, 0.7432], ["Hf", 0.9946, 0.689, 0.2854], ["O", 0.492, 0.0348, 0.8378], ["O", 0.6723, 0.2053, 0.3293], ["O", 0.3983, 0.1654, 0.3967], ["O", 0.9319, 0.7113, 0.4672], ["O", 0.4188, 0.2206, 0.9352], ["O", 0.6848, 0.8045, 0.716], ["Ta", 0.7095, 0.599, 0.9614]]}, "run_times": ["r²SCAN and HSE06 on the channel's crystal in our DFT code (8 atoms): 8 s on 16 vCPUs (Intel Xeon).", "melt, quench and vibrations of the glass with PET-MAD, 6 runs (104 atoms): 1,465 to 3,469 s each on 4 vCPUs (AMD EPYC, Intel Xeon).", "r²SCAN relaxation of the glass in our DFT code, 6 runs (104 atoms): 164 to 480 s each on 16 vCPUs (AMD EPYC).", "levels of the glass in our DFT code, once with HSE06 and twice with dielectric-dependent PBE0, 6 runs (104 atoms): 425 to 805 s each on 16 vCPUs (AMD EPYC, Intel Xeon).", "melt and quench of the insulator on the channel with PET-MAD, 10 runs (265 atoms): 1,236 to 1,902 s each on 16 vCPUs (AMD EPYC).", "r²SCAN relaxation of the stack in our DFT code, 10 runs (361 atoms): 181 to 518 s each on 16 vCPUs (AMD EPYC)."]}